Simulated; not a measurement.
{"formula": "BaZn2Al2", "space_group": "I4/mmm", "property": "plasma frequency and Fermi velocity", "method": {"name": "r²SCAN", "program": "The DFT code and BoltzTraP2 26.3.1", "known_error": "In our tests on 28 metals, its plasma frequencies missed the measured ones by 13% in the median and were mostly too high, most of all in the magnets Fe and FeSn, at 1.7 and 2.6 times the measured."}, "notes": ["BoltzTraP2 interpolated the bands from 180 irreducible k-points. The sums over the Fermi surface are at 300 K, without spin–orbit coupling. The plasma frequency is Drude's, unscreened. All electrons are taken to have one mean free path λ, which isn't calculated. Correlations that make electrons heavier are left out."], "caution": "The crystal's structure or ground state is in some doubt; see the notes after the results.", "structure": {"cell": {"a": 4.584, "c": 10.847}, "sites": [["Ba", "2a", 0, 0, 0], ["Zn", "4d", 0, 0.5, 0.25], ["Al", "4e", 0, 0, 0.3728]], "relaxed_in": "r²SCAN", "starting_structure": "a calculated one from the Open Quantum Materials Database"}, "values": {"plasma_frequency_eV": 5.36, "rms_fermi_velocity_1e5_m_per_s": 7.32, "resistivity_times_mean_free_path_1e-16_ohm_m2": 13.2, "lowest_plasma_frequency_eV": 5.36, "highest_plasma_frequency_eV": 5.37, "resistivity_times_mean_free_path_along_best_axis_1e-16_ohm_m2": 12.8, "resistivity_times_mean_free_path_along_worst_axis_1e-16_ohm_m2": 14.2}, "ground_state": {"method": "r²SCAN", "program": "dft", "energy_above_hull_meV_per_atom": 52, "magnetic_order": "none"}, "notes_on_the_results": {"notes": ["The plasma frequency is 5.36 eV in the ab plane and 5.37 along c, with a root mean square of 5.36. On their own k-mesh, these sums have 0.47 states per eV and atom at the Fermi level.", "The resistivity times λ is 12.8 × 10⁻¹⁶ Ω m² in the ab plane and 14.2 along c, with a harmonic mean of 13.2.", "The remaining notes are on the crystal's structure and ground state.", "Another structure of this formula, one built by analogy with a form of CaZn₂Al₂, in space group I4/mmm too but with its atoms arranged differently, lies 48 meV per atom below the crystal."]}, "run_times": {"this_property": ["r²SCAN single point with band energies, 3 runs (5 atoms, 400 k-points): from 8 s (bands at 66 k-points) to 15 s (bands at 320 k-points) on 4 vCPUs (AMD EPYC), summing to 33 s.", "BoltzTraP2, band interpolation and Boltzmann transport, 2 runs (5 atoms, 3 bands): 9 s (180 irreducible k-points) and 10 s (66 irreducible k-points) on 4 vCPUs (Intel Xeon).", "Together these used 3.5 vCPU-minutes."]}}